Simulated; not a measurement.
{"formula": "Ce2RhIn8", "space_group": "P4/mmm", "property": "magnetic ground state among collinear orders", "method": {"name": "r²SCAN", "program": "dft", "known_error": "On compounds of Ce, Yb and the actinides in our tests, it told rightly whether a magnet has a net moment or is an antiferromagnet in 29 of 41, and gave moments to 30 of 43 that have no magnetic order."}, "notes": ["The moments are spins alone, and a site's is that within a sphere whose radius is about 0.4 of its atom's shortest bond.", "r²SCAN leaves the 4f electron of trivalent Ce at the Fermi level, which can make an insulator a metal. A partly filled 4f shell has several states in r²SCAN, and a calculation can end in one that is up to 0.1 eV per atom above the lowest.", "r²SCAN can give a metal moments that are too large, or that the real one lacks, and can choose the wrong order.", "The moment on Ce is the spin alone, without the orbital moment, which opposes the spin and is usually larger."], "caution": "Some of these results are doubtful; see the notes after them.", "values": {"magnetic_order": "antiferromagnetic", "kind_of_order_is_decided_in_this_method": true, "net_moment_μB_per_formula_unit": 0.0, "site_moments_μB": {"Ce": [0.96, -0.96]}, "list_of_orders": [{"order": "the ground state's order (spins opposed in all of the Ce–Ce pairs at 4.69 Å, all at 4.71 Å and all at 7.51 Å)", "energy_meV_per_magnetic_atom": -6.8}, {"order": "spins opposed in all of the Ce–Ce pairs at 4.69 Å, all at 4.71 Å and none at 7.51 Å", "energy_meV_per_magnetic_atom": -6.2}, {"order": "spins opposed in all of the Ce–Ce pairs at 4.69 Å, none at 4.71 Å and all at 7.51 Å", "energy_meV_per_magnetic_atom": -5.8}, {"order": "spins opposed in all of the Ce–Ce pairs at 4.69 Å, none at 4.71 Å and none at 7.51 Å", "energy_meV_per_magnetic_atom": -4.9}, {"order": "parallel spins", "energy_meV_per_magnetic_atom": 0}]}, "structure": {"cell": {"a": 4.695, "c": 12.225}, "sites": [["Ce", "2g", 0, 0, 0.3073], ["Rh", "1a", 0, 0, 0], ["In", "2e", 0, 0.5, 0.5], ["In", "2h", 0.5, 0.5, 0.3059], ["In", "4i", 0, 0.5, 0.1201]], "relaxed_in": "r²SCAN", "starting_structure": "a measured one from the Crystallography Open Database"}, "measured": ["The measured magnetic order is antiferromagnetic, in an incommensurate pattern, at low temperature (quoted by Kratochvilova et al., arXiv:1504.04503, 2015).", "The measured ordered moment of its Ce atoms is 0.55 μB, by neutron scattering (quoted by Yashima et al., arXiv:0910.1679, 2009). In Ce the orbital moment opposes the spin and is often the larger, so the measured moment can't be compared with a calculated spin, and any nearness of the two is chance.", "A real order can be non-collinear, or repeat over a longer distance than any of the few arrangements that are calculated.", "An ordered moment that is measured by neutrons includes the orbital part, and in an antiferromagnet is lowered by zero-point fluctuations of the spins, while a calculated one is the spin within a sphere."], "ground_state": {"method": "r²SCAN", "program": "dft", "energy_above_hull_meV_per_atom": 0}, "notes_on_the_results": {"notes": ["By their coarse meshes of k-points, the list's energies can be several meV off.", "Spins are opposed in all of the Ce–Ce pairs at 4.69 Å and in all at 4.71 Å.", "This is the lowest state found from 13 collinear starts. The list's distances and energies, per Ce, are from rougher runs with fewer k-points, on the structure relaxed from parallel spins. With the full k-points, and relaxed only where that promised a gain, this state lies 7.8 meV per Ce below parallel spins. Relaxing this order promised next to no gain, so its structure is the one to which the parallel start relaxed. The list leaves out further states, from −0.4 up."]}}